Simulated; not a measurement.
{"formula": "YbCu4Cd", "space_group": "F-43m", "property": "surface energy and work function", "of": {"face": "(1 1 1)", "terminations": ["Cd, with Cu at 0.50 Å beneath it as cut", "3 Cu, with Yb at 1.55 Å beneath it as cut"]}, "method": {"name": "r²SCAN on a slab", "program": "dft", "known_error": "In our r²SCAN tests, work functions were 0.2 eV too low on average and up to 0.7 (37 faces of 16 crystals), and five elements' mean surface energies within 21% of measurement; compounds' are untested."}, "notes": ["The surface stress is rough: in our test on one face of a metal, it went from 0.8 to 1.9 N/m with the mesh and the thickness.", "The cut breaks 27.3 Cu–Cd (2.95 Å), 13.6 Cu–Cu (2.51 Å), 13.6 Yb–Cu (2.96 Å) and 4.5 Yb–Cd (3.09 Å) bonds per nm², for the two new faces together.", "The slab's two sides differ, so its energy and stress are their means, and any pair of numbers is in the order of the terminations.", "The slab is bare and stoichiometric. A learned potential (PET-OMat) chose its cut and starting positions, from which r²SCAN relaxed it, with its middle held. A reconstruction may have been missed, and no other thickness was tried.", "The values leave out spin–orbit coupling.", "The remaining notes are on the crystal's structure and ground state.", "r²SCAN binds trivalent Yb too weakly, by about 0.6 eV for each Yb atom beyond its usual error, and divalent YbCl₂ by 0.4, in our tests against measurement. It also puts Yb's filled 4f levels too high, which narrows the gap of a compound of divalent Yb or closes it."], "caution": "The crystal's structure or ground state is in some doubt; see the notes after the results.", "structure": {"cell": {"a": 7.13}, "sites": [["Yb", "4a", 0, 0, 0], ["Cu", "16e", 0.6242, 0.6242, 0.6242], ["Cd", "4c", 0.25, 0.25, 0.25]], "relaxed_in": "r²SCAN", "starting_structure": "a measured one from the Crystallography Open Database", "slab": {"atoms": 24, "thickness_A": 16.5, "surface_cell": {"a": 5.04, "b": 5.04, "gamma": 120.0}}}, "values": {"mean_surface_energy_J_per_m2": 1.42, "work_function_eV": [4.3, 4.62], "mean_tensile_surface_stress_averaged_over_directions_N_per_m": 0.4, "outer_atoms_move_out_from_slab_middle_A": [{"Cd": -0.03}, {"Cu": -0.1}]}, "ground_state": {"method": "r²SCAN", "program": "dft", "energy_above_hull_meV_per_atom": 0, "magnetic_order": "none"}, "notes_on_the_results": {"notes": ["Another cut of this face gives 1.38 J/m², as the mean of its two sides.", "The remaining notes are on the crystal's structure and ground state.", "Spin–orbit coupling takes the ground state's density of states at the Fermi level from 0.72 to 0.89 per eV per atom. So large a change may come from a sharp peak, and is then unreliable."]}, "run_times": {"this_property": ["The learned potential PET-OMat, first guess at the structure, which DFT may not use (6 atoms): 8 s on 4 vCPUs (AMD EPYC).", "The learned potential PET-OMat, screening and relaxations of candidate slabs, 3 runs (at most 112 atoms): from 40 s (1 face) to 2.2 min (7 faces) on 16 vCPUs (Intel Xeon), summing to 3.5 min.", "r²SCAN relaxation in a fixed cell, 6 runs (cell with vacuum): from 47 s (24 atoms, 64 k-points, 5 steps) to 5.0 min (48 atoms, 40 k-points, 5 steps) on 16 vCPUs (Intel Xeon), summing to 12 min.", "r²SCAN single point, 8 runs: from 27 s (24 atoms, 121 k-points, cell with vacuum) to 7.4 min (48 atoms, 77 k-points, cell with vacuum) on 16 vCPUs (Intel Xeon), summing to 19 min.", "r²SCAN single point, 3 runs (6 atoms): from 2.3 min (1,936 k-points) to 3.5 min (2,288 k-points) on 4 vCPUs (Intel Xeon), summing to 8.5 min.", "Together these used 9.9 vCPU-hours.", "These runs were for 6 cuts of its faces together."]}}